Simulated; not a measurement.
{"property": "core-level binding energies and their shifts (XPS)", "surface": "bare CoSi₂(111), ending in a Si–Co–Si trilayer", "species": "TaCl5 (tantalum pentachloride), after a reaction on the surface. It is split into Cl3Ta (bonded to the surface's Co and Si), Cl (bonded to the surface's Si) and Cl (bonded to the surface's Co and Si). Within the adsorbate 2 Ta–Cl bonds opened. Within the slab 2 Si–Si and 1 Co–Si bonds opened.", "structure_from": "r²SCAN+rVV10 in our DFT code relaxed it, after a search with a learned potential. That search was for the whole adsorbate and met this product on the way, so other products may lie lower, and the barrier to it wasn't calculated. In that functional it lies at -1.91 eV from the clean slab and the free adsorbate.", "series": ["Core levels of the products of the adsorption of compounds of Ta on bare CoSi₂(111), ending in a Si–Co–Si trilayer, changing the ligands", "Core levels of the products of the adsorption of the compounds MCl5 on bare CoSi₂(111), ending in a Si–Co–Si trilayer, changing the central atom M", "Core levels of the products of the adsorption of TaCl5 on bare silicides and aluminides, changing the compound"], "slab": "The slab was cut from the bulk crystal, with 3 Si–Co–Si trilayers. The lowest is held at the bulk's places. Here its cell has 54 Si, 27 Co, Ta and 5 Cl in all, on 1.10 nm², which makes 0.91 of the added species per nm².", "definition": "A binding energy is the energy that takes one electron out of that atom's core shell, with the other electrons relaxed and the nuclei held, as in the main line of an X-ray photoelectron spectrum (XPS). It counts from the Fermi level. For a shift from a gas, the clean face's work function is added. A shift is this line less the other, so that a positive one is a higher binding energy. Its initial-state part is the change in the depth of the shell's Kohn–Sham level without a hole, and its final-state part is the rest, which is negative where the hole is better screened. Satellites, multiplets and vibrations are left out.", "method": "Plane-wave PAW DFT in VASP 6.6.1, in r²SCAN, RPBE and PBEsol, all on that one structure, with a cutoff of 450 eV, real-space projectors, Gaussian smearing of 0.15 eV, a shifted 3×3 mesh, and the Coulomb kernel cut off across the vacuum. The PAW files are Si_GW, Co, Ta_pv and Cl_GW. Each energy is the difference of two self-consistent total energies, with and without the hole (ΔSCF). The hole is spherical and has no spin, and the rest of the core is frozen. The runs have no spin. The electron goes to the Fermi level. Our own classical correction, for a charge and its mirror image with the calculated dipole, takes out the repulsion of the hole's periodic images. Charges are Bader's, from critic2, and count the hole's own. They're only a rough guide to a shift, since a hole makes its atom's basin swell, and the border between two atoms of one element moves easily. So a species' gain of Bader electrons overstates what the hole draws from the slab, most of all where its atom is bonded to the surface. A bond here is a distance within about 0.4 Å of the sum of two covalent radii.", "scale": "The calculation gives only differences, so each functional is made to match one measured line of each element, which no shift depends on: Ta 4f7/2 at 21.6 eV from the Fermi level in tantalum (as given by the X-Ray Data Booklet); Cl 2p3/2 at 207.39 eV in HCl gas (as given by Beach, 1985); Si 2p3/2 at 107.1 eV in SiH4 gas (our estimate from the 107.3 eV that Ozaki et al., 2016 give for Si 2p, which we take for the doublet's centre); Co 2p3/2 at 778.06 eV from the Fermi level in CoTe₂ (as given by Shelke et al., 2025).", "known_errors": "Our lab check was on faces of metals, clean and with atoms or small molecules. r²SCAN missed 19 measured shifts of the substrate's own top atoms by 0.07 eV on average, or 20% of their mean size (RPBE by 0.06 eV and PBEsol by 0.06 eV), and by 0.1 at most, and had the right sign in 15 of the 15 of 0.2 eV or more. It missed 34 binding energies by 0.20 eV on average, or 0.05% (RPBE by 0.26 eV and PBEsol by 0.27 eV), and by 0.7 at most. In a change of those from one species or surface to another it missed by 0.29 eV, or 23% of the changes' mean size. That met our own marks. It had no case like this one, with such a species on this sort of substrate, so these values' errors may be larger. A transition metal's own line in a compound is less sure: r²SCAN missed 6 measured shifts of Ti, Cr, Fe and Co between gases by 0.45 eV on average, or 18% (HSE06 by 0.30 eV). The scale of Ta and Co is set in a metallic crystal, and carries over to other materials less well. On such scales r²SCAN's binding energies of gases were off from measurements by -0.1 to +0.1 eV for Sn, -1.2 to -0.3 eV for Ti, -1.1 to -0.3 eV for Cr, +0.3 to +0.4 eV for Fe and +0.2 to +0.9 eV for Co (at most 0.3%), and no other element was tested. A distance between such a line and another element's has that error too, and shifts between like compounds should be surer. On the molecules by which we chose the PAW files, r²SCAN's shifts differed on average from those of all-electron PySCF, whose whole core relaxes, by 0.19 eV for Ta (6%; 3 molecules; 0.07 eV in the final-state part alone), 0.09 eV for Cl (3%; 7 molecules; 0.03 eV in the final-state part alone), 0.18 eV for Si (7%; 6 molecules; 0.11 eV in the final-state part alone) and 0.04 eV for Co (5%; 2 molecules; 0.17 eV in the final-state part alone). In tests on Al, Cu or Ru, a line moved by 0.02 eV on average and 0.07 at most with the holes twice as far apart, at the same coverage (6 holes, in PBEsol); by 0.01 eV on average and 0.02 at most with a finer k-mesh (6 holes, in PBEsol); by 0.04 eV on average and 0.14 at most with a cutoff of 600 eV and exact projectors (6 holes, in r²SCAN). At the top of a tall species the holes' distance moved one by 0.11 eV. No thicker slab of a metal was tested. No shift of a surface species from a free molecule was checked against measurements, and such a one also has the error of the face's vacuum level. The lines are for this coverage, and include the field of the species in the other cells. In three PBEsol tests outside metals, a quarter of the coverage moved a line by 0.14 to 0.37 eV, or 14 to 27% of the species' change to the vacuum level. A line also depends on its structure: bonds 0.02 Å shorter moved one molecule's Hf 4f by 0.22 eV.", "not_calculated": "The lines of 4 further sorts of atom in or beside the species.", "substrate": {"about": "Its own lines are of a hole in a supercell of 81 atoms of the bulk crystal, at the slab's calculated lattice. The scales' crystals have lattices of their own, so even a pure metal's line can differ a little from the one that sets its scale.", "binding_energy_eV": {"Co 2p3/2": {"r²SCAN": 778.54, "RPBE": 778.61, "PBEsol": 778.59}, "Si 2p3/2": {"r²SCAN": 99.39, "RPBE": 99.5, "PBEsol": 99.58}}, "clean_face's_work_function_eV": {"r²SCAN": 5.29, "RPBE": 5.06, "PBEsol": 5.2}, "work_function_with_the_species_in_r²SCAN_eV": 5.39}, "lines": [{"line": "Ta 4f7/2", "atom": "Ta1", "which_is": "Ta in Cl3Ta, bonded to 3 Cl, and to 4 Si and 3 Co of the surface", "atoms_like_it_with_itself": 1, "bond_lengths_ang": {"Cl": [2.31, 2.5, 2.72], "surface Si": [2.49, 2.63, 2.65, 2.89], "surface Co": [2.6, 2.62, 2.8]}, "height_over_the_clean_face's_outermost_heavy_atom_ang": 1.1, "binding_energy_eV": {"r²SCAN": 23.39, "RPBE": 23.23, "PBEsol": 23.18}, "shifts": [{"from": "free TaCl5's Ta bonded to 5 Cl", "eV": {"r²SCAN": -5.16, "RPBE": -5.02, "PBEsol": -4.87}, "initial-state_part_in_r²SCAN_eV": -2.06, "final-state_part_in_r²SCAN_eV": -3.1}], "in_r²SCAN": {"bader_charge_without_and_with_the_hole_e": [1.59, 0.97], "species'_gain_of_bader_electrons_with_the_hole": 1.49, "correction_for_the_hole's_images_already_included_eV": 0.0}}, {"line": "Cl 2p3/2", "atom": "Cl2", "which_is": "Cl, bonded to Si and Co of the surface", "atoms_like_it_with_itself": 1, "bond_lengths_ang": {"surface Si": [2.17], "surface Co": [2.38]}, "height_over_the_clean_face's_outermost_heavy_atom_ang": 1.6, "binding_energy_eV": {"r²SCAN": 198.71, "RPBE": 198.75, "PBEsol": 198.8}, "shifts": [{"from": "free TaCl5's Cl bonded to Ta (the mean of 5 such atoms, at 205.97 eV in r²SCAN, which lie from 205.54 to 206.26)", "eV": {"r²SCAN": -1.97, "RPBE": -2.05, "PBEsol": -1.96}, "initial-state_part_in_r²SCAN_eV": 0.54, "final-state_part_in_r²SCAN_eV": -2.51}], "in_r²SCAN": {"bader_charge_without_and_with_the_hole_e": [-0.66, -0.09], "species'_gain_of_bader_electrons_with_the_hole": 0.5, "correction_for_the_hole's_images_already_included_eV": -0.01}}, {"line": "Cl 2p3/2", "atom": "Cl3", "which_is": "Cl in Cl3Ta, bonded to Ta, and to Co and Si of the surface", "atoms_like_it_with_itself": 1, "bond_lengths_ang": {"Ta": [2.5], "surface Co": [2.32], "surface Si": [2.35]}, "height_over_the_clean_face's_outermost_heavy_atom_ang": 1.7, "binding_energy_eV": {"r²SCAN": 199.37, "RPBE": 199.39, "PBEsol": 199.45}, "shifts": [{"from": "free TaCl5's Cl bonded to Ta (the mean of 5 such atoms, at 205.97 eV in r²SCAN, which lie from 205.54 to 206.26)", "eV": {"r²SCAN": -1.31, "RPBE": -1.41, "PBEsol": -1.32}, "initial-state_part_in_r²SCAN_eV": 1.33, "final-state_part_in_r²SCAN_eV": -2.64}], "in_r²SCAN": {"bader_charge_without_and_with_the_hole_e": [-0.63, -0.11], "species'_gain_of_bader_electrons_with_the_hole": 0.65, "correction_for_the_hole's_images_already_included_eV": 0.0}}, {"line": "Cl 2p3/2", "atom": "Cl4", "which_is": "Cl in Cl3Ta, bonded to Ta, and to Si of the surface", "atoms_like_it_with_itself": 1, "bond_lengths_ang": {"Ta": [2.72], "surface Si": [2.19]}, "height_over_the_clean_face's_outermost_heavy_atom_ang": 2.2, "binding_energy_eV": {"r²SCAN": 198.62, "RPBE": 198.65, "PBEsol": 198.68}, "shifts": [{"from": "free TaCl5's Cl bonded to Ta (the mean of 5 such atoms, at 205.97 eV in r²SCAN, which lie from 205.54 to 206.26)", "eV": {"r²SCAN": -2.05, "RPBE": -2.15, "PBEsol": -2.08}, "initial-state_part_in_r²SCAN_eV": 0.31, "final-state_part_in_r²SCAN_eV": -2.36}], "in_r²SCAN": {"bader_charge_without_and_with_the_hole_e": [-0.69, -0.08], "species'_gain_of_bader_electrons_with_the_hole": 0.59, "correction_for_the_hole's_images_already_included_eV": -0.01}}, {"line": "Cl 2p3/2", "atom": "Cl5", "which_is": "Cl, bonded to Si of the surface", "atoms_like_it_with_itself": 1, "bond_lengths_ang": {"surface Si": [2.08]}, "height_over_the_clean_face's_outermost_heavy_atom_ang": 2.8, "binding_energy_eV": {"r²SCAN": 198.36, "RPBE": 198.39, "PBEsol": 198.43}, "shifts": [{"from": "free TaCl5's Cl bonded to Ta (the mean of 5 such atoms, at 205.97 eV in r²SCAN, which lie from 205.54 to 206.26)", "eV": {"r²SCAN": -2.31, "RPBE": -2.41, "PBEsol": -2.33}, "initial-state_part_in_r²SCAN_eV": -0.46, "final-state_part_in_r²SCAN_eV": -1.85}], "in_r²SCAN": {"bader_charge_without_and_with_the_hole_e": [-0.74, -0.06], "species'_gain_of_bader_electrons_with_the_hole": 0.5, "correction_for_the_hole's_images_already_included_eV": -0.04}}, {"line": "Cl 2p3/2", "atom": "Cl6", "which_is": "Cl in Cl3Ta, bonded to Ta", "atoms_like_it_with_itself": 1, "bond_lengths_ang": {"Ta": [2.31]}, "height_over_the_clean_face's_outermost_heavy_atom_ang": 3.3, "binding_energy_eV": {"r²SCAN": 197.99, "RPBE": 198.08, "PBEsol": 198.1}, "shifts": [{"from": "free TaCl5's Cl bonded to Ta (the mean of 5 such atoms, at 205.97 eV in r²SCAN, which lie from 205.54 to 206.26)", "eV": {"r²SCAN": -2.69, "RPBE": -2.72, "PBEsol": -2.66}, "initial-state_part_in_r²SCAN_eV": -0.64, "final-state_part_in_r²SCAN_eV": -2.05}], "in_r²SCAN": {"bader_charge_without_and_with_the_hole_e": [-0.56, 0.03], "species'_gain_of_bader_electrons_with_the_hole": 0.78, "correction_for_the_hole's_images_already_included_eV": -0.06}}, {"line": "Si 2p3/2", "atom": "Si7", "which_is": "surface Si bonded to 2 Co, and to 2 Cl and Ta of the species", "atoms_like_it_with_itself": 1, "bond_lengths_ang": {"Co": [2.24, 2.35], "species Cl": [2.08, 2.35], "species Ta": [2.89]}, "height_over_the_clean_face's_outermost_heavy_atom_ang": 0.9, "binding_energy_eV": {"r²SCAN": 100.19, "RPBE": 100.22, "PBEsol": 100.3}, "shifts": [{"from": "the substrate's own line", "eV": {"r²SCAN": 0.8, "RPBE": 0.72, "PBEsol": 0.72}, "initial-state_part_in_r²SCAN_eV": 0.74, "final-state_part_in_r²SCAN_eV": 0.06}], "in_r²SCAN": {"bader_charge_without_and_with_the_hole_e": [1.16, 0.47], "correction_for_the_hole's_images_already_included_eV": 0.0}}, {"line": "Co 2p3/2", "atom": "Co8", "which_is": "surface Co bonded to 6 Si, and to Cl and Ta of the species", "atoms_like_it_with_itself": 1, "bond_lengths_ang": {"Si": [2.31, 2.33, 2.34, 2.34, 2.37, 2.39], "species Cl": [2.32], "species Ta": [2.8]}, "height_over_the_clean_face's_outermost_heavy_atom_ang": -0.5, "binding_energy_eV": {"r²SCAN": 778.27, "RPBE": 778.32, "PBEsol": 778.33}, "shifts": [{"from": "the substrate's own line", "eV": {"r²SCAN": -0.27, "RPBE": -0.29, "PBEsol": -0.26}, "initial-state_part_in_r²SCAN_eV": -0.05, "final-state_part_in_r²SCAN_eV": -0.22}], "in_r²SCAN": {"bader_charge_without_and_with_the_hole_e": [-0.64, -0.43], "correction_for_the_hole's_images_already_included_eV": 0.0}}, {"line": "Si 2p3/2", "atom": "Si9", "which_is": "surface Si bonded to 3 Co and 2 Si, and to Cl and Ta of the species", "atoms_like_it_with_itself": 1, "bond_lengths_ang": {"Co": [2.19, 2.3, 2.34], "Si": [2.51, 2.54], "species Cl": [2.19], "species Ta": [2.63]}, "height_over_the_clean_face's_outermost_heavy_atom_ang": 0.0, "binding_energy_eV": {"r²SCAN": 99.65, "RPBE": 99.71, "PBEsol": 99.79}, "shifts": [{"from": "the substrate's own line", "eV": {"r²SCAN": 0.26, "RPBE": 0.21, "PBEsol": 0.21}, "initial-state_part_in_r²SCAN_eV": 0.22, "final-state_part_in_r²SCAN_eV": 0.04}], "in_r²SCAN": {"bader_charge_without_and_with_the_hole_e": [0.74, -0.15], "correction_for_the_hole's_images_already_included_eV": 0.0}}, {"line": "Si 2p3/2", "atom": "Si10", "which_is": "surface Si bonded to 4 Co and 2 Si, and to Ta of the species", "atoms_like_it_with_itself": 1, "bond_lengths_ang": {"Co": [2.22, 2.34, 2.34, 2.36], "Si": [2.55, 2.55], "species Ta": [2.65]}, "height_over_the_clean_face's_outermost_heavy_atom_ang": -1.5, "binding_energy_eV": {"r²SCAN": 99.29, "RPBE": 99.39, "PBEsol": 99.47}, "shifts": [{"from": "the substrate's own line", "eV": {"r²SCAN": -0.1, "RPBE": -0.11, "PBEsol": -0.11}, "initial-state_part_in_r²SCAN_eV": -0.09, "final-state_part_in_r²SCAN_eV": -0.01}], "in_r²SCAN": {"bader_charge_without_and_with_the_hole_e": [0.35, -0.58], "correction_for_the_hole's_images_already_included_eV": 0.0}}], "agreement_of_the_functionals": {"shifts_whose_sign_they_agree_on": 10, "shifts_whose_sign_they_disagree_on": 0, "their_mean_span": "0.09 eV, or 5% of the shifts' mean size"}, "clean_face's_top_atoms'_binding_energies_in_r²SCAN_eV": ["Si bonded to 3 Co and 3 Si, 0.0 Å deep: 98.54", "Co bonded to 7 Si, 0.7 Å deep: 778.24", "Si bonded to 4 Co and 3 Si, 1.4 Å deep: 99.23", "Si bonded to 4 Co, 2.9 Å deep: 99.33"], "structure": {"about": "In Å, with z along the outward normal. The atoms with lines are numbered, and the rest of the species and the slab's nearest atoms follow.", "cell_ang": [[11.259, 0.0, 0.0], [-5.629, 9.75, 0.0], [0.0, 0.0, 21.0]], "atoms": ["Ta1 0.00 0.00 0.00", "Cl2 -4.03 -3.53 0.51", "Cl3 1.50 -1.93 0.51", "Cl4 2.18 1.23 1.05", "Cl5 -1.02 -3.45 1.68", "Cl6 -0.84 0.20 2.14", "Si7 -0.53 -2.84 -0.25", "Co8 1.95 -1.17 -1.64", "Si9 2.10 1.10 -1.14", "Si10 0.08 -0.17 -2.64", "Si -3.69 -2.18 -1.15", "Co 3.84 2.10 -2.03", "Co 0.07 -0.13 -4.85", "Co 0.03 -4.37 -1.77", "Co 0.05 1.98 -1.71", "Si 3.80 -0.14 -2.56", "Si 3.94 -2.31 -1.24", "Co -1.69 -1.25 -1.53", "Si 1.94 -3.35 -2.59", "Co -3.73 -4.47 -1.66", "Si 1.95 -1.20 -4.03", "Si -1.99 1.09 -1.03", "Si 1.87 3.16 -2.56", "Si -1.79 -1.21 -4.01", "Si 0.06 2.04 -4.06", "Si -1.86 -3.33 -2.58", "Si -0.03 4.14 -1.16", "Si -1.77 -5.55 -1.29", "Si -5.54 -3.36 -2.63"]}, "run_times": ["the ground state of a slab in VASP, in PBEsol and then RPBE and then r²SCAN (87 atoms): 1,967 s on 16 vCPUs (AMD EPYC).", "a core hole of a slab in VASP, in PBEsol and then RPBE and then r²SCAN, 10 runs (87 atoms): 990 to 2,252 s each on 16 vCPUs (AMD EPYC, Intel Xeon)."]}